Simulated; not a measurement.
{"formula": "CuGa2AsTe2", "space_group": "I-4m2", "property": "point defect", "of": {"defect": "N on Te's site"}, "method": {"name": "r²SCAN+rVV10 supercell at one k-point, searched from several starting structures in PBEsol, corrected for its size, and set against HSE06's band edges", "program": "VASP 6.6.1, with our DFT code for the band edges and the permittivity, and pydefect 0.10.1 for the correction", "known_error": "Twenty-four acceptors' levels were 0.26 eV from measured ones on average, and mostly too deep; formation energies were 0.5 eV off for Schottky and Frenkel pairs, nearly all in halides, and a like calculation of neutral oxygen vacancies was 0.8 eV off."}, "notes": ["Charges from +1 to −1 were calculated, in a supercell of 54 atoms whose images lie 12.4 Å apart. There, at one mean-value k-point, away from Γ, VASP relaxed seven defect structures with PBEsol, and then, with r²SCAN+rVV10, the best at each charge that the defect held. A relaxation stops, often at its first step in the second functional, once it is predicted to gain under 4 meV more in the first or 8 meV in the second, and that gain is counted. One that runs out of steps may have up to 50 meV left. The size correction (after Kumagai and Oba) uses a static permittivity of 12.3 to 12.5 by axis, from our DFT code's perturbation theory with r²SCAN. That functional gives this crystal a direct gap of only 0.42 eV, so the permittivity is a rough one, from a coarse k-mesh that avoids the points of high symmetry.", "N₂ is taken as no richer than at 1000 K and 1 bar, and all else is at 0 K.", "Only the nearest neighbours are listed, so longer bonds may be left out.", "The remaining notes are on the crystal's structure and ground state.", "The ground state's two gaps alone don't show whether spin–orbit coupling has inverted the bands.", "r²SCAN+rVV10 puts Cu's and Ag's filled d levels too high, so such a compound's gap is typically 0.6 to 1.1 eV too narrow, and can close.", "With spin–orbit coupling a gap in r²SCAN+rVV10 is usually too narrow, unless the bands are inverted, so it needn't be nearer the real one than the gap without."], "structure": {"cell": {"a": 4.141, "c": 17.755}, "sites": [["Cu", "2a", 0, 0, 0], ["Ga", "4e", 0, 0, 0.3266], ["As", "2c", 0, 0.5, 0.25], ["Te", "4f", 0, 0.5, 0.582]], "relaxed_in": "r²SCAN+rVV10", "starting_structure": "a calculated one, made by putting other elements into a structure from the Materials Project or the Crystallography Open Database and relaxing it with the learned potential PET-OMat"}, "values": {"host_band_gap_eV": 0.94, "stable_charges": [0, -1], "transition_levels": [{"charges": "0/-1", "above_valence_band_eV": 0.03, "below_conduction_band_eV": 0.91, "kind": "shallow acceptor"}], "formation_energy_with_fermi_level_at_valence_band_top_eV": {"0": 2.67, "-1": 2.71}, "formation_energy_with_fermi_level_in_mid_gap_eV": 2.24, "growth_for_these_energies": {"favours_the_defect": "most", "chemical_potentials_from_elements_at_0_K_eV": {"N": -1.03, "Te": -0.43}, "in_equilibrium_with": ["the phases into which the crystal would decompose, in its place", "N₂ gas at 1000 K and 1 bar", "solid CuGaTe₂ from the Materials Project", "solid Cu₃Ga from the Materials Project", "solid GaTe from the Materials Project"]}}, "ground_state": {"method": "r²SCAN+rVV10", "program": "our DFT code", "energy_above_hull_meV_per_atom": 17, "magnetic_order": "none"}, "notes_on_the_results": {"notes": ["Aligned by the mean electrostatic potential, HSE06's valence-band top lies 0.36 eV below r²SCAN+rVV10's, and its conduction-band bottom 0.19 eV above r²SCAN+rVV10's, whose gap is 0.40 eV with the supercell's settings. These values leave out spin–orbit coupling, which narrows the ground state's gap by 0.15 eV. Unless it is said below, a deep level stays put while those edges move, so its depth changes by that edge's shift.", "The level (0/−1) is shallow: no deeper state of its hole was found by a search that began in PBEsol, and a hydrogen-like model with a calculated band mass of 0.39 free-electron masses binds it by roughly 0.034 eV.", "At a charge of −1, it has 2 Ga at 1.96 Å and 2 Cu at 1.98 Å, where Te had 2 Cu at 2.53 Å and 2 Ga at 2.63 Å, and lies 0.3 Å off the site, and 2 Cu atoms have moved 0.7 to 0.8 Å towards the defect's site.", "These energies put the crystal 17 meV per atom above its competing phases of other formulas, which is within the functional's error, so it is taken as level with them, which narrows the chemical potentials' range or fixes them."]}, "run_times": {"this_property": ["Our DFT code, r²SCAN single point, 2 runs (6 atoms): 8 s (64 k-points) and 9 s (243 k-points) on 4 vCPUs (AMD EPYC).", "Our DFT code, r²SCAN single point with band energies, 3 runs (6 atoms): from 9 s (147 k-points, bands at 4 k-points) to 16 s (144 k-points, bands at 87 k-points) on 4 vCPUs (AMD EPYC), summing to 38 s.", "Our DFT code, HSE06 single point with band energies (6 atoms, 147 k-points, bands at 4 k-points): 87 s on 16 vCPUs (AMD EPYC).", "Our DFT code, HSE06 single point (6 atoms, 147 k-points): 37 s on 16 vCPUs (AMD EPYC).", "Our DFT code, r²SCAN DFPT permittivity and Born charges with their ground state (6 atoms, 64 k-points): 4.2 min on 4 vCPUs (AMD EPYC).", "Our DFT code, r²SCAN DFPT Γ-point phonons with their ground state (6 atoms, 64 k-points): 18 min on 4 vCPUs (AMD EPYC).", "pydefect, finite-size charge corrections, 6 runs: 2 s each on 4 vCPUs (AMD EPYC), summing to 12 s.", "Its runs, timed or not, include those on the perfect crystal, and any on an element, but not those behind its hull of competing phases."]}}